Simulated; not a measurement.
{"formula": "Pd2HfIn", "space_group": "Fm-3m", "property": "relaxed structure and ground state", "method": {"name": "LDA", "program": "dft", "in_general": "The crystal is relaxed with density functional theory in a plane-wave PAW code, using LDA, the local density approximation, with spin. DFT starts from a learned potential's guess (PET-MAD or PET-OMat) where that lies near the starting structure, and from the starting structure too where the guess goes far. A few collinear magnetic orders are tried wherever a moment survives, and the relaxation keeps the starting symmetry unless such an order lowers it. All this is at 0 K, for perfectly ordered crystals, without zero-point energy, spin–orbit coupling, a Hubbard U or long-range dispersion forces.", "caveats": ["Its PAW files were made for PBE, and in tests two programs' LDA formation energies typically differed by 0.01 eV per atom, and by 0.02 in oxides."]}, "values": {"volume_Å3_per_atom": 16.73, "density_g_per_cm3": 12.56, "formation_energy_eV_per_atom": -0.731, "band_gap_eV": 0.0, "magnetic_order": "none"}, "structure": {"cell": {"a": 6.444}, "sites": [["Pd", "8c", 0.25, 0.25, 0.25], ["Hf", "4a", 0, 0, 0], ["In", "4b", 0.5, 0.5, 0.5]], "relaxed_in": "LDA", "starting_structure": "a calculated one from the Materials Cloud three-dimensional crystals database, as copied in the data set Massive Atomic Diversity", "before_relaxation": {"space_group": "Fm-3m", "cell": {"a": 6.502}, "sites": [["Pd", "8c", 0.25, 0.25, 0.25], ["Hf", "4a", 0, 0, 0], ["In", "4b", 0.5, 0.5, 0.5]]}}, "notes_on_the_results": {"notes": ["Relaxed Pd₂HfIn: space group Fm-3m, 4 atoms in the primitive cell, 16.73 Å³ per atom, 12.56 g/cm³", "Neighbours: Pd has 4 Hf at 2.79 Å, 4 In at 2.79 Å and 6 Pd at 3.22 Å. Hf has 8 Pd at 2.79 Å and 6 In at 3.22 Å. In has 8 Pd at 2.79 Å and 6 Hf at 3.22 Å.", "Formation energy: −0.731 eV per atom, from fcc Pd (space group Fm-3m), hcp Hf (space group P6_3/mmc) and tetragonal In (space group I4/mmm).", "Magnetism: no moments. No lower state came from starting with parallel or opposed spins.", "Band gap (LDA): none, so it is a metal. The density of states at the Fermi level, averaged over about 0.1 eV, is 0.57 per eV per atom."]}, "run_times": {"this_calculation": ["LDA single point, 7 runs: from 3 s (4 atoms, 8×8×8 k-mesh, light settings) to 7 s (8 atoms, 256 k-points, spin-polarised, light settings) on 4 vCPUs (AMD EPYC), summing to 33 s.", "LDA relaxation, 2 runs (4 atoms, 4 steps): 5 s (8×8×8 k-mesh) and 9 s (15×15×15 k-mesh) on 4 vCPUs (AMD EPYC).", "LDA single point with band energies (4 atoms, 9×9×9 k-mesh, bands at 132 k-points): 5 s on 4 vCPUs (AMD EPYC).", "Together these used 3.5 vCPU-minutes."]}}